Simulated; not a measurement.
{"formula": "BaZn3", "space_group": "Pmmn", "property": "electron–phonon coupling and superconductivity", "method": {"name": "Harmonic phonons and their coupling to the electrons by linear response in r²SCAN, without spin–orbit coupling, and then the isotropic Eliashberg equations, with an assumed μ* of 0.13, the conventional value (arXiv:cond-mat/9604124), which we take at the phonons' root mean square energy", "program": "dft", "known_error": "In our tests on 39 superconductors it gave 0.3 to 5.5 times the measured transition temperature, and typically 1.3 times, on 20 its λ was typically 1.5 times the value inferred from experiment, and a few metals that hardly superconduct, or don't, got transitions of up to 12 K."}, "notes": ["The mesh of phonons stands for a supercell 11 Å wide. The electrons' smearing of 0.4 eV, with which the phonons were calculated, can hide a weak charge-density wave. For the sums over the Fermi surface, the phonons and their coupling were interpolated onto a much denser mesh.", "With an eighth of the points on the mesh for the Fermi surface, λ comes out within 1%, and the transition within 0.1 K. The full mesh's density of states is within 3% of the converged one. The phonons' own mesh wasn't refined. At q = (0, 0.5, 0), q = (0, 0.5, 0.5), q = (0.5, 0.5, 0) and q = (0.5, 0.5, 0.5) in the reciprocal axes of the cell that is given, where a distortion would double the primitive cell, the phonons are merely interpolated, so an instability there could be missed.", "Our own script gets the gap at 0 K, which is Δ and not 2Δ, from the isotropic transition by Mitrović's fit, the coherence length from that gap, and the penetration depth from λ and the plasma energy, as means over directions for a crystal without defects."], "caution": "The crystal's structure or ground state is in some doubt; see the notes after the results.", "values": {"electron_phonon_coupling_lambda": 0.74, "lambda_by_the_element_that_moves": {"Ba": 0.3, "Zn": 0.44}, "three_lowest_branches_share_of_lambda_percent": 30, "most_strongly_coupled_share_of_the_zone_that_gives_half_of_lambda_percent": 43, "superconducting_temperature_K": 2.8, "superconducting_temperature_at_other_mu_star_K": {"0.10": 3.7, "0.16": 2.0}, "superconducting_temperature_anisotropic_K": 3.0, "superconducting_temperature_by_mcmillans_formula_K": 3.1, "superconducting_temperature_by_allen_and_dynes_formula_K": 3.2, "superconducting_gap_meV": 0.44, "gap_spread_percent": 33, "london_penetration_depth_nm": 60, "coherence_length_nm": 150, "sommerfeld_coefficient_with_phonon_enhancement_mJ_per_K2_per_mol_of_formula_units": 9.9, "states_of_both_spins_at_fermi_level_per_eV_per_atom": 0.6, "plasma_energy_eV": 4.4, "root_mean_square_fermi_speed_1e6_m_per_s": 0.54, "coupling_weighted_logarithmic_mean_phonon_energy_meV": 8.6, "coupling_weighted_root_mean_square_phonon_energy_meV": 11, "lambda_times_mean_square_phonon_energy_meV2": 84, "phonon_energy_below_which_half_of_lambda_lies_meV": 8.4, "highest_phonon_energy_meV": 26}, "structure": {"origin_choice": 2, "cell": {"a": 4.339, "b": 7.035, "c": 6.381}, "sites": [["Ba", "2a", 0.25, 0.25, 0.1009], ["Zn", "2b", 0.25, 0.75, 0.3596], ["Zn", "4e", 0.25, 0.0545, 0.5966]], "relaxed_in": "r²SCAN", "starting_structure": "a calculated one from the Open Quantum Materials Database"}, "ground_state": {"method": "r²SCAN", "program": "dft", "energy_above_hull_meV_per_atom": 20, "magnetic_order": "none"}, "notes_on_the_results": {"notes": ["The anisotropic transition temperature is from equations that let the gap vary over the Fermi surface, and follow the density of states away from the Fermi level. At a quarter of that temperature, the middle 90% of the states at the Fermi level have gaps of 0.39 to 0.54 meV, a spread of 33% of their mean.", "The remaining notes are on the crystal's structure and ground state.", "Learned potentials relaxed some other structures of this formula and put them higher, and DFT didn't calculate them, so one may still be lower."]}, "run_times": {"this_property": ["r²SCAN single point, 2 runs (8 atoms): 7 s (48 k-points) and 27 s (480 k-points) on 4 vCPUs (Intel Xeon).", "r²SCAN relaxation (8 atoms, 192 k-points, 5 steps): 19 s on 16 vCPUs (Intel Xeon).", "r²SCAN DFPT electron–phonon coupling with its ground state, Boltzmann resistivity and Eliashberg equations (8 atoms, 216 k-points, 8-point q-mesh, 4,096-point fine k- and q-mesh): 47 min on 60 vCPUs (Intel Xeon).", "Together these used 47 vCPU-hours."]}}